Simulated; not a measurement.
{"formula": "Sr2PtZn3Sn4", "space_group": "P-4m2", "property": "optical response and colour of a metal", "method": {"name": "r²SCAN", "program": "dft", "known_error": "In our tests on 21 metals, its reflectance near 633 nm missed the measured one by 4 percentage points in the median, but by 19 to 28 in copper, TiN and AuAl₂, and in an earlier test by 38 in VN."}, "notes": ["The spectrum is that of independent particles, without local fields or spin–orbit coupling. The free electrons' damping isn't calculated, but taken as 0.1 eV. The transitions between bands are smeared by 0.1 eV, and their lifetimes, which would smooth peaks and dips, are left out.", "A reflectance is a flat surface's at normal incidence, and the colour is that of its mirror reflection in daylight. They and ε are means over polarisations. The film is free-standing and has that mean ε, and the sunlight is AM1.5G. The sphere is far smaller than the wavelength, and a value for a range is a mean over photon energy. The dip is the lowest clear local minimum from 390 to 750 nm, and its place is only rough.", "The lowest plasmon is taken as the first energy at which ε₁ rises through zero with an ε₂ under 2, or under 5 if that zero is sharp. The strongest peak of energy loss can lie far higher. Over 8 eV ε₁ often grazes zero, so the plasmon can be many eV wide, and another zero could have counted. Its energy hasn't been tested against measurement."], "values": {"unscreened_plasma_energy_of_free_electrons_eV": 4.91, "least_unscreened_plasma_energy_over_polarisations_eV": 3.21, "polarisation_of_plasmon_and_onset": "across c", "lowest_plasmon_eV": 12.16, "interband_onset_eV": null, "reflectance_percent": {"450 nm": 55, "550 nm": 56, "633 nm": 49, "650 nm": 47}, "permittivity_at_633_nm": {"ε1": 4.1, "ε2": 18}, "dip_in_reflectance": {"wavelength_nm": 670, "reflectance_percent": 46}, "interband_ε2": {"0.5 eV": 71, "0.75 eV": 42, "1 eV": 36, "1.25 eV": 16, "1.5 eV": 10, "2 eV": 19, "3 eV": 13, "5 eV": 6.6}, "colour_CIELAB": {"L*": 79, "a*": -3, "b*": 0, "C*": 3}, "sunlight_absorbed_by_an_opaque_piece_percent": 37, "daylight_through_a_10_nm_film_percent": 24, "width_of_hyperbolic_range_eV": 0.0, "absorption_of_a_small_sphere_in_water_um2_per_um3": {"400 to 700 nm": 16, "700 to 1350 nm": 7.1}, "mean_interband_ε2_from_800_to_2500_nm": 32}, "structure": {"cell": {"a": 4.659, "c": 11.07}, "sites": [["Sr", "2g", 0, 0.5, 0.2371], ["Pt", "1a", 0, 0, 0], ["Zn", "1b", 0.5, 0.5, 0], ["Zn", "2g", 0, 0.5, 0.6382], ["Sn", "1c", 0.5, 0.5, 0.5], ["Sn", "1d", 0, 0, 0.5], ["Sn", "2g", 0, 0.5, 0.876]], "relaxed_in": "r²SCAN", "starting_structure": "a calculated one from the Alexandria database"}, "ground_state": {"method": "r²SCAN", "program": "dft", "energy_above_hull_meV_per_atom": 59, "magnetic_order": "none"}, "notes_on_the_results": {"notes": ["The free electrons' plasma energy is 4.91 eV (5.6 across c and 3.2 along c). The plasmon is given for light polarised across c, where the crystal conducts best. That polarisation's ε₁ first rises through zero at 1.87 eV, but with an ε₂ of 14 that is too damped to count as a plasmon. The lowest zero that is sharp, or has little loss, is the plasmon at 12.16 eV.", "Up to 8 eV, the mean ε₂ of the transitions between bands has a local peak of 20 at 2.1 eV. For light polarised across c, the ε₂ of the transitions between bands is already over 1 at 0.3 eV, the lowest energy that is looked at, so no onset is given. A clear window, in which it stays under 1 just above the plasmon, is looked for only where the plasmon lies under 5 eV.", "At 633 nm, depending on the polarisation, it reflects 51% across c and 46% along c, a contrast of 5 points.", "Between 0.5 and 5 eV, a small sphere of it in water absorbs with its most prominent peak at 1.77 eV, where its cross-section for each volume is 13 μm² per μm³ and ε is −4.1 + 12i for the polarisation that absorbs most. By 5 eV that cross-section has risen further, to 83. The sphere's plasmon needs ε₁ near −3.5 and a small ε₂.", "From 2.02 eV to 2.62 eV, ε₁ is negative for one polarisation and positive for another, and that is the widest of several such stretches. But to count as hyperbolic it has to be larger in size than ε₂ in both, and no such range is 0.05 eV wide. Within that stretch it comes nearest at 2.19 eV, where ε is −6.7 + 20i across c and 6.0 + 18i along c."]}, "run_times": {"this_property": ["r²SCAN single point with independent-particle optics (10 atoms, 256 k-points, 128-point k-mesh for the optics, 149 bands, k·p interpolation between the k-points): 1.9 min on 4 vCPUs (AMD EPYC)."]}}